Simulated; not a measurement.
{"formula": "CsFeIO6", "space_group": "P312", "property": "relaxed structure and formation energy", "method": {"name": "r²SCAN", "program": "dft", "known_error": "On oxides and halides in our tests, it missed measured formation enthalpies by 0.07 eV per atom and volumes by 1% on average. Its competing phases and elements may have used any of our builds. Put on one zero, their energies agreed within 0.13 meV per atom in nine of ten, but about one magnetic run in fifty ended in another state."}, "notes": ["A learned potential took the relaxation's first steps, and DFT finished it. No distortion of lower symmetry was looked for, except any that an order of spins or orbitals brings, so the crystal may be unstable against one.", "The values with spin–orbit coupling rest on a further run, with no atom moved and the spins started along c. All the others leave it out.", "The hull is built from a list of measured and predicted phases of these elements, in the same method. Most of those were relaxed by a learned potential and then loosely by DFT, which in a few left the potential's cell as it was.", "In our tests the cohesive energies of 22 transition metals missed by 0.4 eV per atom on average, and a compound carries its elements' errors in proportion.", "Our list of phases has no other structure of this formula, so none was compared.", "Its gap is called direct or indirect in the zone of the magnetic cell, which is 4 times as large as the crystal's primitive cell and folds its bands.", "r²SCAN can choose the wrong magnetic order, or give one to a crystal that really has none."], "caution": "Some of these results are doubtful; see the notes after them.", "structure": {"cell": {"a": 5.064, "c": 6.829}, "sites": [["Cs", "1a", 0, 0, 0], ["Fe", "1d", "1/3", "2/3", 0.5], ["I", "1f", "2/3", "1/3", 0.5], ["O", "6l", 0.3882, 0.0021, 0.6571]], "relaxed_in": "r²SCAN", "before_relaxation": {"source": "a calculated one from the Alexandria database", "space_group": "P312", "cell": {"a": 5.137, "c": 6.858}, "sites": [["Cs", "1a", 0, 0, 0], ["Fe", "1d", "1/3", "2/3", 0.5], ["I", "1f", "2/3", "1/3", 0.5], ["O", "6l", 0.3908, 0.0029, 0.6591]]}}, "values": {"formation_energy_eV_per_atom": -1.005, "energy_above_hull_meV_per_atom": 39, "cohesive_energy_eV_per_atom": 3.63, "band_gap_eV": 0.17, "gap_is_direct": true, "least_direct_gap_eV": 0.17, "density_g_per_cm3": 4.51, "volume_Å3_per_atom": 16.85, "magnetic_order": "antiferromagnetic", "kind_of_order_is_decided_in_this_method": true, "net_moment_μB_per_formula_unit": 0.0, "formation_energy_with_spin_orbit_eV_per_atom": -0.996, "band_gap_with_spin_orbit_eV": 0.17, "dimensions_of_bonding": 3, "is_polar": false, "nearest_neighbours_Å": {"I–O": 1.89, "Fe–O": 1.91, "Cs–O": 3.05}, "neighbours": {"Cs": "6 O at 3.05 Å [6 more O at 3.89 Å]", "Fe": "6 O at 1.91 Å [FeO₆ octahedron, angles 79 to 100°]", "I": "6 O at 1.89 Å [IO₆ octahedron, angles 80 to 100°]", "O": "1 I at 1.89 Å, 1 Fe at 1.91 Å (I–O–Fe 100°) and 1 Cs at 3.05 Å"}, "lowest_mixture_of_other_formulas": [{"formula": "CsIO3", "space_group": "Pmn2_1", "share_of_atoms": 0.556, "formation_energy_eV_per_atom": -1.02, "structure_is_from": "the Materials Project"}, {"formula": "FeO2", "space_group": "P4_2/mnm", "share_of_atoms": 0.333, "formation_energy_eV_per_atom": -1.422, "structure_is_from": "our own calculations"}, {"formula": "O2", "space_group": "C2/m", "share_of_atoms": 0.111, "formation_energy_eV_per_atom": -0.028, "structure_is_from": "the Materials Project"}], "energy_above_that_mixture_meV_per_atom": 39}, "notes_on_the_results": {"notes": ["Through its 6 O, Fe shares edges with 3 I. Through its 6 O, I shares edges with 3 Fe. That count leaves out Cs.", "The formation energy is relative to bcc Cs, ferromagnetic bcc Fe, solid I₂ and O₂ molecules.", "In its magnetic order, a distortion strains the crystal by up to 1.0% and shifts atoms by up to 0.08 Å, which is averaged out in the structure that is given. Before that averaging, half of Fe has 6 O (4 at 1.87 and 2 at 1.90 Å) and half has 6 O (2 at 1.85, 2 at 1.96 and 2 at 2.00 Å).", "Spin–orbit coupling changes the gap by at most a third, and on average narrows the direct gaps by under a third of the least one, so the bands are taken not to be inverted by it. Its band edges weren't searched for again with spin–orbit coupling, so its gap with that may be too wide.", "Without a U, the gap in r²SCAN of a compound with moments on an open d shell can be several times too narrow."]}, "run_times": {"relaxation_and_ground_state": ["The learned potential PET-OMat, first guess at the structure, which DFT may not use (9 atoms): 9 s on 4 vCPUs (AMD EPYC).", "r²SCAN single point, 10 runs: from 7 s (9 atoms, 150 k-points, light settings) to 22 s (9 atoms, 648 k-points) on 4 vCPUs, summing to 2.3 min.", "r²SCAN single point, 9 runs (spin-polarised): from 11 s (18 atoms, 96 k-points, light settings) to 1.8 min (36 atoms, 192 k-points) on 16 vCPUs (AMD EPYC), summing to 3.9 min.", "r²SCAN relaxation, 5 runs: from 9 s (9 atoms, 294 k-points, 6 steps) to 4.7 min (36 atoms, 192 k-points, spin-polarised, 6 steps) on 16 vCPUs (AMD EPYC), summing to 8.5 min.", "r²SCAN single point with band energies, 3 runs (36 atoms, spin-polarised): from 26 s (20 k-points, bands at 13 k-points) to 4.2 min (192 k-points, bands at 122 k-points) on 16 vCPUs (AMD EPYC), summing to 7.9 min.", "r²SCAN+SOC single point with band energies (36 atoms, 20 k-points, bands at 13 k-points): 74 s on 16 vCPUs (AMD EPYC).", "Together these used 5.9 vCPU-hours."]}}